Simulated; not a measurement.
{"formula": "LaCO", "space_group": "C2/m", "property": "point defect", "of": {"defect": "C vacancy"}, "method": {"name": "r²SCAN supercell at one k-point, searched from several starting structures in PBEsol, corrected for its size, and set against HSE06's band edges", "program": "VASP 6.6.1, with our DFT code for the band edges and the permittivity, and pydefect 0.10.1 for the correction", "known_error": "This sort of defect wasn't checked systematically, but donors' levels deeper than 0.1 eV were 0.4 eV from measured ones on average, and anion vacancies' 0.6 eV; formation energies were 0.5 eV off for Schottky and Frenkel pairs, nearly all in halides, and a like calculation of neutral oxygen vacancies was 0.8 eV off."}, "notes": ["Charges from +4 to −2 were calculated, in a supercell of 48 atoms whose images lie 9.7 Å apart. There, at one mean-value k-point, away from Γ, VASP relaxed 15 defect structures with PBEsol, and then, with r²SCAN, the best at each charge that the defect held. A relaxation stops, often at its first step in the second functional, once it is predicted to gain under 4 meV more in the first or 8 meV in the second, and that gain is counted. One that runs out of steps may have up to 50 meV left. The size correction (after Kumagai and Oba) uses a static permittivity of 12.9 to 15.1 by axis.", "Only the nearest neighbours are listed, so longer bonds may be left out.", "The remaining notes are on the crystal's structure and ground state.", "The gap in r²SCAN is typically 20 to 30% too narrow, by our tests."], "caution": "Some of these results are doubtful; see the notes after them.", "values": {"stable_charges": null, "transition_levels": null, "formation_energy_with_fermi_level_at_valence_band_top_eV": null, "formation_energy_with_fermi_level_in_mid_gap_eV": null}, "structure": {"cell": {"a": 7.087, "b": 4.003, "c": 7.351, "beta": 95.47}, "sites": [["La", "4i", 0.184, 0, 0.2077], ["C", "4i", 0.4594, 0, 0.5718], ["O", "4i", 0.1524, 0, 0.8794]], "relaxed_in": "r²SCAN", "starting_structure": "a calculated one from the Materials Project"}, "ground_state": {"method": "r²SCAN", "program": "our DFT code", "energy_above_hull_meV_per_atom": 34, "magnetic_order": "none"}, "notes_on_the_results": {"notes": ["The band edges are HSE06's, by our DFT code, 4.4 eV apart. Aligned by the mean electrostatic potential, HSE06's valence-band top lies 0.63 eV below r²SCAN's, and its conduction-band bottom 0.38 eV above r²SCAN's, whose gap is 3.41 eV with the supercell's settings. Unless it is said below, a deep level stays put while those edges move, so its depth changes by that edge's shift.", "The defect's levels aren't settled, since the perfect crystal itself may gain by the distortion that the defect sets off.", "What follows is what came out all the same, and none of it is settled. As the Fermi level rises through the gap, the defect's charge goes from +4 to +2, then +1, then 0, then −2. (+4/+2) lies 2.38 eV above the valence-band top and 2.04 eV below the conduction-band bottom. It takes more than one electron at once (negative U), and there the charge +3 lies 0.44 eV higher. (+2/+1) lies 2.98 eV above the valence-band top and 1.44 eV below the conduction-band bottom. (+1/0) lies 3.38 eV above the valence-band top and 1.04 eV below the conduction-band bottom. (0/−2) lies 3.59 eV above the valence-band top and 0.83 eV below the conduction-band bottom. It takes more than one electron at once, but there the charge −1 lies 0.10 eV higher, so near that a negative U isn't shown.", "At a charge of 0, one C atom nearby moves 2.8 Å, to lie between two empty sites, and then has 2 C at 1.41 Å. At a charge of +1, with one unpaired electron and 54% of the atoms' spin on two C, one C atom nearby moves 2.8 Å, to lie between two empty sites, and then has 2 C at 1.42 Å. At a charge of +2, one C atom nearby moves 2.6 Å, to lie between two empty sites, and then has 2 C at 1.43 Å. At a charge of −2, its nearest C (at first 1.25 Å away) moves about 0.05 Å inwards. At a charge of +4, one C atom nearby moves 2.6 Å, to lie between two empty sites, and then has 2 C at 1.42 Å and 1 O at 1.45 Å.", "Formation energy, not settled: 0.52 eV with the Fermi level in mid-gap (−8.32 eV at the valence-band top and 1.14 eV at the conduction-band bottom), under the conditions of growth that favour the defect most, with a chemical potential, counted from the element at 0 K, of −0.07 eV for C, in equilibrium with solid LaC₄ from our own calculations and solid LaC₂ from the Materials Project. Where the energy is below zero, the defect would form until it had moved the Fermi level. These energies put the crystal 34 meV per atom above its competing phases of other formulas, so it is taken as level with them, which narrows the chemical potentials' range or fixes them.", "At a charge of +3 the defect can capture an electron from the conduction-band bottom, which frees 2.48 eV. Its luminescence isn't settled, since its levels aren't, so these numbers are only for information. The atoms then rearrange, by 10.0 amu^½ Å in mass-weighted distance, and give 1.97 eV to phonons, so the emission peaks at 0.51 eV. Of that relaxation, 0.24 eV is the correction for the cell's size, mostly for the ions' polarisation beyond it. The motion and its forces are only those within the cell. An atom moves by 1.5 Å or more, so that distance is too long if a like site lies nearer. By the forces that set off that motion, the phonons' mean energy is 14 meV, and so the Huang–Rhys factor is 141. That makes the band 0.39 eV wide at half its height in the cold, and 0.76 eV at 300 K. The two states' parabolas cross 0.03 eV up, which is the classical barrier to capture without light. Any error in HSE06's gap passes into these energies. This capture is at the level (+3/+2), 1.94 eV above the valence-band top and 2.48 eV below the conduction-band bottom. That isn't among the levels above, since the state at a charge of +3 misses being stable by 0.44 eV where it comes nearest. In that state, with one unpaired electron and 69% of the atoms' spin on six La, one C atom nearby moves 2.8 Å, to lie between two empty sites, and then has 2 C at 1.41 Å and 1 O at 1.45 Å.", "Much of the conduction-band bottom lies on La, whose 4f levels r²SCAN misplaces, so the defect's levels are less sure than usual."]}, "run_times": {"this_property": ["Our DFT code, r²SCAN single point (6 atoms, 96 k-points): 7 s on 4 vCPUs (AMD EPYC).", "Our DFT code, HSE06 single point with band energies (6 atoms, 50 k-points, bands at 3 k-points): 30 s on 16 vCPUs (AMD EPYC).", "Our DFT code, r²SCAN single point with band energies (6 atoms, 192 k-points, bands at 4 k-points): 9 s on 4 vCPUs (AMD EPYC).", "Our DFT code, r²SCAN DFPT Γ-point phonons, permittivity and Born charges with their ground state (6 atoms, 96 k-points, further k-points of its own for the field's response): 13 s on 16 vCPUs (AMD EPYC).", "pydefect, finite-size charge corrections, 22 runs: 2 to 3 s each on 4 vCPUs, summing to 45 s.", "Its runs, timed or not, include those on the perfect crystal, and any on an element, but not those behind its hull of competing phases."]}}